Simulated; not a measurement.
{"formula": "CoGa3", "space_group": "Cmcm", "property": "magnetic ordering temperature, exchange couplings and magnons", "method": {"name": "r²SCAN linear response, with a classical Monte Carlo", "program": "The DFT code and UppASD 6.0.2"}, "notes": ["The spins are turned slightly, with all the electrons free to relax, and the energy is mapped on E = −Σ J e·e over pairs of unit vectors, so a positive J favours parallel spins.", "The Curie–Weiss temperature is much rougher than an ordering temperature, and can have the wrong sign where couplings compete.", "A coupling's neighbours are the number of such pairs that an atom of its first site has, on average.", "The remaining notes are on the crystal's structure and ground state.", "r²SCAN puts the magnetic metals Cr, Fe and Co too low in energy beside many of their compounds, so one that has been made can seem unstable, most of all where that element is among its competing phases.", "r²SCAN can give a metal moments that are too large, or that the real one lacks, and can choose the wrong order."], "caution": "Some of these results are doubtful; see the notes after them.", "values": {"neel_temperature_K": 193, "mean_field_temperature_K": 283, "curie_weiss_temperature_K": 114, "model_keeps_the_order": true, "magnon_bandwidth_meV": 428, "fastest_magnon_speed_km_per_s": 73, "slowest_magnon_speed_km_per_s": 38, "mean_spins_with_what_they_induce_μB": {"Co": 0.53}, "chief_couplings": [{"pair": "Co–Co", "distance_Å": 3.1, "neighbours": 2, "spins": "parallel", "J_meV": 21.8}, {"pair": "Co–Co", "distance_Å": 4.43, "neighbours": 4, "spins": "opposed", "J_meV": -1.2}, {"pair": "Co–Co", "distance_Å": 4.71, "neighbours": 4, "spins": "parallel", "J_meV": 0.8}, {"pair": "Co–Co", "distance_Å": 6.2, "neighbours": 2, "spins": "parallel", "J_meV": 2.7}, {"pair": "Co–Co", "distance_Å": 6.28, "neighbours": 2, "spins": "opposed", "J_meV": -6.3}, {"pair": "Co–Co", "distance_Å": 6.43, "neighbours": 4, "spins": "parallel", "J_meV": -0.48}]}, "structure": {"cell": {"a": 3.099, "b": 8.891, "c": 8.277}, "sites": [["Co", "4c", 0, 0.2342, 0.25], ["Ga", "4c", 0, 0.9521, 0.25], ["Ga", "8f", 0, 0.3621, 0.5431]], "relaxed_in": "r²SCAN", "starting_structure": "a calculated one from the Alexandria database"}, "ground_state": {"method": "r²SCAN", "program": "dft", "energy_above_hull_meV_per_atom": 77, "magnetic_order": "antiferromagnetic"}, "notes_on_the_results": {"notes": ["In this calculation it is a metal.", "All of one atom's couplings add up to: Co +73.2 meV. In such a sum each counts as positive where it favours this order. The model fades them out between 12 and 24 Å, and each sum is of the faded ones, though the chief couplings are given whole. In the model, parallel spins lie 22 meV per spin above this order, with the structure held.", "In the model this order is stable against every small turn, so no spiral, canting or other order lies lower.", "Moments this small change their size as they turn, which the model leaves out, so the temperatures may be wrong by a factor of two or more.", "The magnons are from linear spin-wave theory without anisotropy. The higher magnons would be broadened by the electrons' spin flips. The model holds these small moments at a fixed size, so its magnons may be far off.", "The response is on a k-mesh of 768 points, with a smearing of 0.1 eV.", "A metal's distant couplings converge slowly. In our test on 142 metals of up to 16 atoms, by the force theorem, a k-mesh 1.5 times as fine, with the couplings faded out by 36 Å, changed the mean-field temperature by a median 1%. It changed those stiffnesses and magnon speeds that we would give as values by a median 3%, and one in ten by over 14%, and it reversed the order's stability against small turns in 9 of the metals.", "The remaining notes are on the crystal's structure and ground state.", "The crystal lies 77 meV per atom above another structure of this formula, a measured one (COD 1536084) in space group P4_2/mnm."]}, "run_times": {"this_property": ["r²SCAN single point (8 atoms, 162 k-points, spin-polarised, light settings): 15 s on 4 vCPUs (AMD EPYC).", "r²SCAN single point with exchange couplings (8 atoms, 768 k-points, spin-polarised): 8.0 min on 8 vCPUs (Intel Xeon).", "UppASD, classical Heisenberg Monte Carlo temperature scan with the model's ground state and spin waves (2 spins and 1,014 couplings per cell, supercells of some thousands of spins): 7.2 min on 2 vCPUs (AMD EPYC).", "Together these used 79 vCPU-minutes."]}}